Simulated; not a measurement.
{"material": "amorphous B₀.₇Hf₀.₃O₁N₀.₄₃ on monolayer MoS₂", "family": "amorphous insulators on monolayer channels", "design": {"channel": "MoS2", "host": "B", "guest": "Hf", "share": 0.3, "nitrogen": 0.3}, "what": "one periodic stack of amorphous B₀.₇Hf₀.₃O₁N₀.₄₃ and monolayer MoS₂, with two interfaces", "formula": "Hf17Mo12B39H8N25O59S24", "method": "A stack is periodic, with one perfect trigonal prismatic sheet of 12 formula units between the two faces of a film of the insulator. The film was melted and quenched alone by the learned potential PET-MAD, with every mass set to 25 u, and four hydrogens on each face, which extra anions balance (two H₂O in an oxide). Restraints kept it within 21 Å, the anions apart, and each hydrogen on an anion near its face. That potential, with D3's dispersion, laid the sheet on the film and set the stack's height. Then r²SCAN+rVV10 relaxed its atoms for up to about eight steps at Γ, and r²SCAN at one other k-point lined up the sheet and the film's middle by the potentials at their atoms. The insulator's edges are medians over 6 cells of the glass alone, which PET-MAD quenched and r²SCAN relaxed. They are from PBE0 with 1/ε∞ of exact exchange, in one snapshot of PET-MAD's zero-point and 300 K vibrations. The sheet is cut from the 2H crystal, as r²SCAN+rVV10 relaxes that. Its edges are the free sheet's in HSE06, each moved as spin–orbit coupling moves r²SCAN's. The code is our DFT code, but for the crystal, the spin–orbit shifts and the glass's ε∞, which are VASP's.", "check_against_measurements": {"summary": "This method failed its check, against 20 barriers for holes by photoemission on MoS₂ and WS₂ of one or more layers. A change of insulator was 1.31 eV off (root mean square), where 0.5 was allowed and predicting no change gives 1.28. The values were 1.0 eV off, and the worst, one each of TiO₂ and ZnO, 2.5 eV. Three changes of channel on silica were 0.95 eV off, against 0.57. Six conduction edges by internal photoemission were from 0.4 eV too low to 1.4 eV too high. These figures are from before hydrogen was tethered to the anions in the melt. The channel's gap, which the barrier for electrons subtracts, is unchecked, as are the density, the permittivity and the bonds.", "properties": {}}, "caveats": ["The barriers rest on the dipoles of the film's faces, which the potential and the assumed amount of hydrogen set, and the standard errors leave that out. The potential feels no long-range field, and nothing keeps a film unpolarised. So a stack's barriers are for the film's middle, between faces whose own can differ by 2 eV. An insulator that is grown on a sheet may meet it quite differently, and its screening of the sheet's gap isn't included.", "A stack has a gap if r²SCAN gives it over 0.3 eV at its one k-point. The others are averaged in, and the mean is unsound if they are the majority.", "By our own rule, a cell is partly crystallised if its cations' strongest Bragg peak is over half a perfect crystal's. Glassy ones have 0.15 to 0.4 of it, and some lie between.", "The hybrid's gaps of these glasses can miss those of real films by about 2 eV either way. Silica's is 9.9 eV against a measured 8.9 (Afanas'ev and Stesmans, 2000).", "The quick quench leaves defects in some films, such as molecules of water, or silicon with under four anions."], "this_stack": {"electron_barrier_ev": 3.288, "hole_barrier_ev": 1.052, "r2scan_gap_at_one_k_point_ev": 1.756}, "mean_of_all_stacks": {"electron_barrier_ev": 2.677, "hole_barrier_ev": 1.661, "percent_with_a_gap": 100.0}, "partly_crystallised": false, "strongest_bragg_peak_of_the_cations": 0.161, "closest_pair_across_without_hydrogen": {"atoms": "S–O", "angstrom": 2.78}, "hydrogens_on_no_anion": 0, "oxygens_with_two_or_more_hydrogens": 0, "quench_ps": 15.6, "structure_from_learned_potential": {"lattice_angstrom": [[11.0, 0.0, 0.0], [-5.5, 9.526, 0.0], [0.0, 0.0, 26.295]], "sites_fractional": [["Mo", 0.1576, 0.6597, 0.0524], ["S", 0.8254, 0.3267, 0.9936], ["S", 0.8247, 0.3267, 0.1119], ["Mo", 0.3239, 0.992, 0.0528], ["S", 0.991, 0.6604, 0.9939], ["S", 0.9916, 0.6588, 0.1122], ["Mo", 0.157, 0.1589, 0.0533], ["S", 0.8255, 0.8272, 0.9943], ["S", 0.8233, 0.8254, 0.1126], ["Mo", 0.3242, 0.4938, 0.052], ["S", 0.9904, 0.1586, 0.9943], ["S", 0.9912, 0.1605, 0.1125], ["Mo", 0.4912, 0.8273, 0.0518], ["S", 0.157, 0.4933, 0.9931], ["S", 0.159, 0.4946, 0.1116], ["Mo", 0.4923, 0.3271, 0.0524], ["S", 0.1554, 0.9912, 0.9946], ["S", 0.1583, 0.9931, 0.1125], ["Mo", 0.6576, 0.6599, 0.0527], ["S", 0.3239, 0.3249, 0.9937], ["S", 0.3258, 0.328, 0.1114], ["Mo", 0.8242, 0.9928, 0.0535], ["S", 0.4918, 0.6604, 0.9928], ["S", 0.4894, 0.6611, 0.1106], ["Mo", 0.6596, 0.1596, 0.0526], ["S", 0.3238, 0.8266, 0.9931], ["S", 0.3247, 0.8257, 0.1114], ["Mo", 0.8254, 0.493, 0.0527], ["S", 0.4923, 0.1593, 0.994], ["S", 0.4925, 0.1609, 0.1109], ["Mo", 0.9905, 0.8253, 0.0537], ["S", 0.6592, 0.4937, 0.9935], ["S", 0.6585, 0.4929, 0.1115], ["Mo", 0.9914, 0.3267, 0.0529], ["S", 0.66, 0.9938, 0.9936], ["S", 0.6565, 0.9924, 0.1118], ["Hf", 0.5484, 0.2523, 0.3731], ["N", 0.4693, 0.0113, 0.5378], ["N", 0.6513, 0.8537, 0.3658], ["B", 0.6612, 0.6346, 0.6931], ["B", 0.4545, 0.4621, 0.334], ["O", 0.6466, 0.3123, 0.6403], ["O", 0.5454, 0.5026, 0.6836], ["O", 0.2544, 0.2247, 0.5799], ["O", 0.3031, 0.674, 0.3425], ["B", 0.8189, 0.1082, 0.6925], ["O", 0.8398, 0.0818, 0.3875], ["N", 0.923, 0.8688, 0.7124], ["N", 0.0899, 0.492, 0.6189], ["B", 0.7855, 0.4192, 0.5244], ["N", 0.5955, 0.2248, 0.4462], ["B", 0.1261, 0.5285, 0.5674], ["B", 0.5764, 0.3294, 0.4729], ["O", 0.7507, 0.5938, 0.8394], ["O", 0.0873, 0.3941, 0.231], ["B", 0.9613, 0.319, 0.2583], ["B", 0.4642, 0.519, 0.2373], ["Hf", 0.084, 0.9733, 0.4706], ["O", 0.3603, 0.7468, 0.7533], ["O", 0.3292, 0.4806, 0.2238], ["B", 0.0837, 0.5931, 0.6503], ["O", 0.6939, 0.4579, 0.3732], ["N", 0.0668, 0.6264, 0.439], ["N", 0.9186, 0.9486, 0.6245], ["N", 0.7871, 0.8758, 0.263], ["O", 0.5233, 0.9525, 0.6216], ["O", 0.3718, 0.9693, 0.8329], ["Hf", 0.1045, 0.2278, 0.5368], ["B", 0.3237, 0.968, 0.5391], ["O", 0.9517, 0.1188, 0.6936], ["O", 0.5759, 0.6055, 0.2062], ["N", 0.3971, 0.0044, 0.2275], ["B", 0.0469, 0.6315, 0.847], ["O", 0.0273, 0.2106, 0.614], ["Hf", 0.0297, 0.3413, 0.6742], ["O", 0.9152, 0.2113, 0.4883], ["O", 0.9122, 0.8098, 0.7989], ["B", 0.3378, 0.5939, 0.3706], ["O", 0.1376, 0.8604, 0.4049], ["N", 0.5123, 0.4933, 0.2847], ["O", 0.1588, 0.202, 0.7732], ["O", 0.8287, 0.2364, 0.6966], ["N", 0.1963, 0.6728, 0.5505], ["B", 0.2322, 0.3429, 0.7587], ["Hf", 0.4611, 0.9967, 0.4599], ["O", 0.6844, 0.1684, 0.5818], ["B", 0.5826, 0.9937, 0.6699], ["N", 0.6976, 0.6662, 0.7456], ["Hf", 0.7119, 0.6634, 0.2631], ["O", 0.9277, 0.4016, 0.3967], ["O", 0.67, 0.6731, 0.4821], ["B", 0.8579, 0.8439, 0.6635], ["O", 0.8187, 0.4119, 0.5745], ["B", 0.8993, 0.9152, 0.5724], ["O", 0.9733, 0.9833, 0.4133], ["N", 0.0927, 0.4193, 0.5286], ["N", 0.4681, 0.5857, 0.3651], ["Hf", 0.5251, 0.5081, 0.5174], ["B", 0.3366, 0.7933, 0.3166], ["O", 0.1537, 0.1183, 0.6619], ["O", 0.0382, 0.547, 0.6999], ["B", 0.8503, 0.4725, 0.2491], ["O", 0.7029, 0.9863, 0.6798], ["O", 0.3616, 0.4077, 0.7863], ["O", 0.6706, 0.1778, 0.3582], ["O", 0.6038, 0.3442, 0.7624], ["O", 0.7348, 0.7184, 0.6539], ["Hf", 0.2675, 0.2461, 0.8438], ["N", 0.9503, 0.2121, 0.2941], ["N", 0.8602, 0.3616, 0.2509], ["O", 0.4676, 0.3532, 0.4581], ["O", 0.6494, 0.9975, 0.442], ["O", 0.1544, 0.3002, 0.8808], ["B", 0.4832, 0.4345, 0.6389], ["O", 0.3951, 0.2886, 0.6525], ["B", 0.257, 0.9209, 0.3746], ["O", 0.186, 0.029, 0.8254], ["N", 0.1816, 0.4157, 0.7304], ["Hf", 0.5239, 0.228, 0.7013], ["O", 0.9151, 0.6731, 0.3809], ["O", 0.3253, 0.1106, 0.8919], ["B", 0.9597, 0.3449, 0.5045], ["B", 0.2085, 0.4136, 0.2517], ["B", 0.7028, 0.9569, 0.4025], ["N", 0.0979, 0.5565, 0.8298], ["Hf", 0.5843, 0.4914, 0.7924], ["Hf", 0.7835, 0.2232, 0.4274], ["N", 0.1799, 0.1922, 0.4725], ["O", 0.4956, 0.4895, 0.5931], ["B", 0.776, 0.5978, 0.3707], ["B", 0.7137, 0.2977, 0.6005], ["Hf", 0.2837, 0.3437, 0.4226], ["O", 0.8374, 0.5834, 0.2497], ["B", 0.7985, 0.7486, 0.5048], ["N", 0.8744, 0.4061, 0.485], ["O", 0.2411, 0.5067, 0.4059], ["O", 0.2339, 0.9069, 0.5786], ["O", 0.7935, 0.7917, 0.554], ["O", 0.2071, 0.3695, 0.301], ["B", 0.1876, 0.767, 0.5871], ["N", 0.6363, 0.0539, 0.2548], ["Hf", 0.7602, 0.0208, 0.3033], ["B", 0.01, 0.0929, 0.6452], ["O", 0.3526, 0.5019, 0.4882], ["B", 0.8788, 0.7033, 0.8335], ["N", 0.4819, 0.3946, 0.8674], ["B", 0.0362, 0.7119, 0.4081], ["O", 0.4037, 0.3338, 0.3587], ["B", 0.4884, 0.9682, 0.2522], ["B", 0.2628, 0.2035, 0.6294], ["N", 0.6588, 0.417, 0.5125], ["B", 0.607, 0.7083, 0.3627], ["O", 0.2727, 0.9796, 0.4919], ["O", 0.375, 0.7944, 0.448], ["B", 0.2927, 0.02, 0.8498], ["B", 0.0804, 0.2635, 0.3232], ["N", 0.0971, 0.2189, 0.3728], ["O", 0.9226, 0.7788, 0.4841], ["O", 0.126, 0.7258, 0.6346], ["O", 0.2639, 0.8614, 0.3305], ["B", 0.8381, 0.7801, 0.7518], ["O", 0.9931, 0.7091, 0.8605], ["O", 0.9919, 0.0105, 0.5363], ["O", 0.3326, 0.1036, 0.7344], ["N", 0.5257, 0.0451, 0.7063], ["Hf", 0.1735, 0.5875, 0.7581], ["Hf", 0.2378, 0.6175, 0.4766], ["Hf", 0.3677, 0.9287, 0.7575], ["Hf", 0.1221, 0.9952, 0.7458], ["B", 0.9543, 0.4846, 0.4376], ["O", 0.163, 0.8364, 0.7484], ["B", 0.9808, 0.0964, 0.3921], ["O", 0.3707, 0.044, 0.3919], ["O", 0.7189, 0.6787, 0.3481], ["O", 0.4305, 0.8393, 0.2786], ["B", 0.5596, 0.0416, 0.5813], ["H", 0.2936, 0.937, 0.2243], ["H", 0.6799, 0.1536, 0.2413], ["H", 0.4326, 0.0848, 0.2028], ["H", 0.8097, 0.9123, 0.2263], ["H", 0.5392, 0.3607, 0.8869], ["H", 0.1192, 0.3644, 0.8771], ["H", 0.4, 0.1251, 0.9154], ["H", 0.4835, 0.4699, 0.8907]]}, "structure_after_r2scan": {"lattice_angstrom": [[11.0, 0.0, 0.0], [-5.5, 9.526, 0.0], [0.0, 0.0, 26.295]], "sites_fractional": [["Mo", 0.2081, 0.6877, 0.0516], ["S", 0.8755, 0.3545, 0.9924], ["S", 0.8751, 0.3544, 0.1114], ["Mo", 0.3736, 0.0204, 0.0517], ["S", 0.0409, 0.6874, 0.9926], ["S", 0.0414, 0.6868, 0.1114], ["Mo", 0.2073, 0.1871, 0.0518], ["S", 0.8747, 0.8544, 0.9926], ["S", 0.8731, 0.853, 0.1114], ["Mo", 0.3746, 0.5217, 0.0515], ["S", 0.0405, 0.187, 0.9927], ["S", 0.0413, 0.1877, 0.1116], ["Mo", 0.5412, 0.8555, 0.0507], ["S", 0.2075, 0.5208, 0.9923], ["S", 0.2086, 0.5217, 0.1112], ["Mo", 0.5413, 0.3548, 0.0517], ["S", 0.2062, 0.0199, 0.9925], ["S", 0.2076, 0.0206, 0.1114], ["Mo", 0.7071, 0.6875, 0.0515], ["S", 0.3737, 0.3539, 0.9924], ["S", 0.3746, 0.3545, 0.1107], ["Mo", 0.8744, 0.0208, 0.052], ["S", 0.5411, 0.6878, 0.9916], ["S", 0.541, 0.6907, 0.1101], ["Mo", 0.7093, 0.1881, 0.0519], ["S", 0.3734, 0.8546, 0.9918], ["S", 0.3751, 0.8544, 0.1109], ["Mo", 0.8746, 0.5205, 0.0517], ["S", 0.5425, 0.1878, 0.993], ["S", 0.5412, 0.1876, 0.1111], ["Mo", 0.0407, 0.8536, 0.0521], ["S", 0.7083, 0.521, 0.9922], ["S", 0.708, 0.521, 0.1109], ["Mo", 0.0416, 0.3545, 0.052], ["S", 0.7096, 0.0224, 0.9921], ["S", 0.7072, 0.0205, 0.1112], ["Hf", 0.5086, 0.2293, 0.3667], ["N", 0.4442, 0.0093, 0.5379], ["N", 0.6146, 0.83, 0.3622], ["B", 0.7012, 0.6406, 0.6955], ["B", 0.4181, 0.437, 0.3296], ["O", 0.67, 0.3094, 0.6444], ["O", 0.5834, 0.5065, 0.6881], ["O", 0.2847, 0.2564, 0.5786], ["O", 0.2721, 0.6634, 0.3531], ["B", 0.8351, 0.1095, 0.694], ["O", 0.7963, 0.0599, 0.3825], ["N", 0.9591, 0.8793, 0.7164], ["N", 0.0393, 0.471, 0.6223], ["B", 0.7493, 0.4104, 0.5185], ["N", 0.5533, 0.2095, 0.4406], ["B", 0.0662, 0.5039, 0.5696], ["B", 0.5352, 0.3165, 0.4669], ["O", 0.7841, 0.585, 0.8373], ["O", 0.052, 0.3586, 0.2242], ["B", 0.9248, 0.2866, 0.2514], ["B", 0.4287, 0.4773, 0.2322], ["Hf", 0.0473, 0.9637, 0.4737], ["O", 0.3967, 0.7521, 0.757], ["O", 0.2924, 0.434, 0.2178], ["B", 0.0605, 0.5815, 0.6552], ["O", 0.6552, 0.4357, 0.3682], ["N", 0.0273, 0.6058, 0.4389], ["N", 0.9457, 0.9581, 0.6282], ["N", 0.74, 0.8422, 0.2575], ["O", 0.5379, 0.9697, 0.6181], ["O", 0.4199, 0.9934, 0.8351], ["Hf", 0.122, 0.2561, 0.5383], ["B", 0.2969, 0.9582, 0.5418], ["O", 0.97, 0.1239, 0.695], ["O", 0.5411, 0.5562, 0.1997], ["N", 0.3558, 0.9972, 0.2393], ["B", 0.0803, 0.6299, 0.8486], ["O", 0.0448, 0.221, 0.6153], ["Hf", 0.0378, 0.3414, 0.6782], ["O", 0.878, 0.1947, 0.4778], ["O", 0.9455, 0.8124, 0.8027], ["B", 0.3127, 0.5782, 0.3748], ["O", 0.0945, 0.8422, 0.4081], ["N", 0.478, 0.4643, 0.2806], ["O", 0.1791, 0.202, 0.7753], ["O", 0.8426, 0.2341, 0.706], ["N", 0.1442, 0.6495, 0.5534], ["B", 0.253, 0.3408, 0.757], ["Hf", 0.4222, 0.9843, 0.4599], ["O", 0.6697, 0.1813, 0.5708], ["B", 0.6007, 0.004, 0.6658], ["N", 0.7326, 0.6761, 0.7479], ["Hf", 0.675, 0.6314, 0.2577], ["O", 0.8939, 0.3853, 0.392], ["O", 0.6242, 0.6669, 0.5014], ["B", 0.8955, 0.8522, 0.6662], ["O", 0.7931, 0.4262, 0.5689], ["B", 0.9009, 0.9369, 0.577], ["O", 0.927, 0.9667, 0.4179], ["N", 0.0334, 0.3935, 0.5313], ["N", 0.4335, 0.5634, 0.3588], ["Hf", 0.4863, 0.483, 0.5251], ["B", 0.2939, 0.7711, 0.3218], ["O", 0.1811, 0.1406, 0.66], ["O", 0.0527, 0.5466, 0.7069], ["B", 0.8176, 0.4424, 0.2449], ["O", 0.7213, 0.9953, 0.6743], ["O", 0.3881, 0.4033, 0.7811], ["O", 0.6306, 0.157, 0.3515], ["O", 0.6219, 0.3394, 0.7664], ["O", 0.7792, 0.7203, 0.6564], ["Hf", 0.2986, 0.2654, 0.8439], ["N", 0.911, 0.1809, 0.2883], ["N", 0.8241, 0.3291, 0.2424], ["O", 0.4303, 0.3473, 0.4539], ["O", 0.601, 0.9775, 0.4353], ["O", 0.1788, 0.3148, 0.8782], ["B", 0.5133, 0.4437, 0.6435], ["O", 0.4213, 0.2974, 0.6532], ["B", 0.2113, 0.8983, 0.3765], ["O", 0.2263, 0.0434, 0.8332], ["N", 0.2043, 0.4192, 0.7308], ["Hf", 0.5433, 0.2297, 0.7035], ["O", 0.8714, 0.6532, 0.3844], ["O", 0.4013, 0.1663, 0.887], ["B", 0.9127, 0.3183, 0.5007], ["B", 0.1719, 0.3777, 0.2464], ["B", 0.6601, 0.9359, 0.3978], ["N", 0.1374, 0.5591, 0.8322], ["Hf", 0.6128, 0.4978, 0.7914], ["Hf", 0.7438, 0.2062, 0.4218], ["N", 0.1491, 0.1822, 0.47], ["O", 0.5212, 0.5064, 0.6], ["B", 0.7371, 0.5756, 0.3676], ["B", 0.7113, 0.3059, 0.5966], ["Hf", 0.2392, 0.308, 0.4144], ["O", 0.8056, 0.5537, 0.2488], ["B", 0.7595, 0.7584, 0.5171], ["N", 0.8293, 0.3824, 0.4798], ["O", 0.2309, 0.4926, 0.4146], ["O", 0.213, 0.8931, 0.5827], ["O", 0.7729, 0.8326, 0.5613], ["O", 0.1679, 0.3419, 0.297], ["B", 0.153, 0.7509, 0.5904], ["N", 0.5912, 0.0162, 0.2497], ["Hf", 0.7202, 0.9909, 0.299], ["B", 0.0355, 0.104, 0.6466], ["O", 0.2945, 0.4669, 0.514], ["B", 0.9104, 0.6976, 0.8342], ["N", 0.5006, 0.4524, 0.8663], ["B", 0.995, 0.6931, 0.4101], ["O", 0.3629, 0.3054, 0.3525], ["B", 0.4435, 0.9444, 0.2557], ["B", 0.2883, 0.2256, 0.6282], ["N", 0.6191, 0.3997, 0.5073], ["B", 0.5716, 0.6854, 0.3567], ["O", 0.2376, 0.9687, 0.496], ["O", 0.3297, 0.7767, 0.4563], ["B", 0.3489, 0.0531, 0.8518], ["B", 0.0397, 0.2331, 0.3179], ["N", 0.0534, 0.1868, 0.3676], ["O", 0.8777, 0.7784, 0.4931], ["O", 0.0997, 0.7136, 0.6395], ["O", 0.213, 0.8325, 0.3331], ["B", 0.8724, 0.7883, 0.7551], ["O", 0.024, 0.7052, 0.8623], ["O", 0.9948, 0.0293, 0.5411], ["O", 0.3512, 0.0985, 0.737], ["N", 0.5424, 0.0457, 0.7054], ["Hf", 0.2049, 0.5972, 0.759], ["Hf", 0.1918, 0.598, 0.4809], ["Hf", 0.4022, 0.9315, 0.7611], ["Hf", 0.15, 0.9893, 0.7552], ["B", 0.9147, 0.4637, 0.434], ["O", 0.1939, 0.8304, 0.7572], ["B", 0.9349, 0.0723, 0.3908], ["O", 0.3275, 0.0214, 0.3915], ["O", 0.6845, 0.6568, 0.342], ["O", 0.3845, 0.8152, 0.2825], ["B", 0.5501, 0.0501, 0.5768], ["H", 0.2505, 0.9405, 0.2419], ["H", 0.636, 0.1174, 0.2371], ["H", 0.3905, 0.078, 0.2148], ["H", 0.7466, 0.8739, 0.2203], ["H", 0.5574, 0.4548, 0.8972], ["H", 0.1372, 0.3734, 0.8717], ["H", 0.4841, 0.1896, 0.9075], ["H", 0.471, 0.5249, 0.874]]}, "definitions": "The barrier for holes is the channel's valence edge less the insulator's, and that for electrons is the insulator's conduction edge less the channel's. By our own rule, the glass's valence edge passes over one filled level for every 20 anions, which in oxides usually puts it 0.2 to 0.7 eV under the highest, and with nitrogen can put it further. Its conduction edge passes over up to as many empty levels that are spread over fewer than ten atoms.", "run_times": ["r²SCAN and HSE06 on the channel in our DFT code, 2 runs (3 to 12 atoms): 8 to 30 s each on 16 vCPUs (AMD EPYC, Intel Xeon).", "melt, quench and vibrations of the glass with PET-MAD, 6 runs (122 atoms): 2,668 to 2,915 s each on 4 vCPUs (AMD EPYC).", "r²SCAN relaxation of the glass in our DFT code, 6 runs (122 atoms): 206 to 900 s each on 16 vCPUs (AMD EPYC).", "levels of the glass in our DFT code, once with HSE06 and twice with dielectric-dependent PBE0, 6 runs (122 atoms): 377 to 585 s each on 16 vCPUs (AMD EPYC, Intel Xeon).", "melt and quench of the film with PET-MAD, 16 runs (148 atoms): 1,436 to 3,678 s each on 4 vCPUs (AMD EPYC, Intel Xeon).", "relaxation of the sheet on the film with PET-MAD and D3, 16 runs (184 atoms): 449 to 815 s each on 4 vCPUs (AMD EPYC).", "r²SCAN+rVV10 relaxation of the stack in our DFT code, 16 runs (184 atoms): 86 to 371 s each on 16 vCPUs (AMD EPYC, Intel Xeon)."]}